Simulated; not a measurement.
{"formula": "Ca2SnO2S2", "space_group": "C2/m", "property": "surface energy and band edges", "of": {"face": "(2 0 -1)", "termination": "Ca, with O at 0.29 Å beneath it as cut"}, "method": {"name": "r²SCAN on a slab, with HSE06 for the band edges that are marked so", "program": "dft", "known_error": "In our tests on ten faces, ionisation energies were on average 0.4 eV off in HSE06 and 0.8 in r²SCAN, and up to 1.1 and 1.7 too low (MgO), and seven faces' affinities 0.3 and 0.4 eV off on average, and up to 0.9 and 1.2; the surface energy is untested."}, "notes": ["The cut breaks 8.7 Ca–O (2.31 Å) bonds per nm², besides 17.4 Ca–S (3.46 Å) contacts, for the two new faces together.", "The slab is bare and stoichiometric. A learned potential (PET-OMat) chose its cut and starting positions, from which r²SCAN relaxed it, with its middle held. A reconstruction may have been missed.", "The values leave out spin–orbit coupling.", "The remaining notes are on the crystal's structure and ground state.", "The gap in r²SCAN is typically 20 to 30% too narrow, by our tests."], "values": {"surface_energy_J_per_m2": 0.63, "ionisation_energy_eV": 4.94, "electron_affinity_eV": 2.18, "ionisation_energy_hse06_eV": 5.35, "electron_affinity_hse06_eV": 1.94, "gap_at_face_eV": 2.76, "tensile_surface_stress_averaged_over_directions_N_per_m": -0.2, "outer_atoms_move_out_from_slab_middle_A": {"Ca": -0.49}}, "structure": {"cell": {"a": 11.977, "b": 3.708, "c": 6.76, "beta": 122.36}, "sites": [["Ca", "4i", 0.1956, 0, 0.7405], ["Sn", "2a", 0, 0, 0], ["O", "4i", 0.1849, 0, 0.0724], ["S", "4i", 0.436, 0, 0.6849]], "relaxed_in": "r²SCAN", "starting_structure": "a calculated one from the Alexandria database", "slab": {"atoms": 28, "thickness_A": 22.1, "surface_cell": {"a": 3.71, "b": 6.45, "gamma": 73.3}}}, "ground_state": {"method": "r²SCAN", "program": "dft", "energy_above_hull_meV_per_atom": 64, "magnetic_order": "none"}, "run_times": {"this_property": ["The learned potential PET-OMat, first guess at the structure, which DFT may not use (7 atoms): 11 s on 4 vCPUs (AMD EPYC).", "The learned potential PET-OMat, screening and relaxations of candidate slabs, 3 runs (at most 128 atoms): from 38 s (1 face) to 4.5 min (14 faces) on 16 vCPUs (AMD EPYC), summing to 6.0 min.", "r²SCAN relaxation in a fixed cell, 6 runs (cell with vacuum): from 12 s (28 atoms, 15 k-points, 4 steps) to 27 s (42 atoms, 9 k-points, 6 steps) on 16 vCPUs (AMD EPYC), summing to 99 s.", "r²SCAN single point, 7 runs: from 8 s (7 atoms, 108 k-points) to 23 s (21 atoms, 36 k-points, cell with vacuum) on 4 vCPUs (AMD EPYC), summing to 1.7 min.", "r²SCAN single point, 5 runs (cell with vacuum): from 12 s (21 atoms, 36 k-points) to 20 s (42 atoms, 12 k-points) on 16 vCPUs (AMD EPYC), summing to 79 s.", "r²SCAN single point with band energies, 3 runs (cell with vacuum): from 20 s (28 atoms, 36 k-points, bands at 32 k-points) to 41 s (42 atoms, 12 k-points, bands at 20 k-points) on 16 vCPUs (AMD EPYC), summing to 85 s.", "r²SCAN single point with band energies, 2 runs (7 atoms, bands at 1 k-point): 5 s (72 k-points) and 5 s (54 k-points) on 4 vCPUs (AMD EPYC).", "HSE06 single point with band energies (7 atoms, 72 k-points, bands at 4 k-points): 11 s on 16 vCPUs (AMD EPYC).", "HSE06 single point, 3 runs (cell with vacuum): from 24 s (21 atoms, 8 k-points) to 26 s (28 atoms, 4 k-points) on 16 vCPUs (AMD EPYC), summing to 75 s.", "Together these used 3.3 vCPU-hours.", "These runs were for 3 cuts of its faces together."]}}